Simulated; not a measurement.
{"formula": "Li2AgCuBr4", "space_group": "Pmn2_1", "property": "Bader charges", "method": {"name": "r²SCAN+rVV10, with Bader's analysis of the density", "program": "our DFT code", "known_error": "In our tests on over 100 crystals, our DFT code's and VASP's mean charges of an element differed by 0.01 e in the median, and by about 0.3 e at most, in perchlorates, where our DFT code's match a calculation with all the electrons."}, "notes": ["A Bader charge is not an oxidation state: in a salt it's usually smaller, and in an alloy it also counts how the atoms share the space.", "Our own script averages the atoms' charges, and gives any maximum of the density on a bond between two like atoms of a non-metal or metalloid to those atoms.", "The remaining notes are on the crystal's structure and ground state.", "r²SCAN binds monovalent Cu in halides too weakly against divalent Cu and the metal, by 0.3 to 0.5 eV for each Cu atom in our tests against measurement. So it makes the real CuCl, CuBr and CuI unstable, and halides with less Cu too stable.", "r²SCAN+rVV10 puts Cu's and Ag's filled d levels too high, so such a compound's gap is typically 1 to 2 eV too narrow, and can close."], "structure": {"cell": {"a": 8.37, "b": 7.067, "c": 6.75}, "sites": [["Li", "4b", 0.2483, 0.1713, 0], ["Ag", "2a", 0, 0.3295, 0.4945], ["Cu", "2a", 0, 0.679, 0.994], ["Br", "2a", 0, 0.3467, 0.0968], ["Br", "2a", 0, 0.6877, 0.6341], ["Br", "4b", 0.2339, 0.8393, 0.1293]], "relaxed_in": "r²SCAN+rVV10", "starting_structure": "a calculated one from the Alexandria database"}, "values": {"mean_charges_e": {"Li": 0.89, "Ag": 0.48, "Cu": 0.54, "Br": -0.7}, "mean_basin_volumes_Å3": {"Li": 3.8, "Ag": 24.3, "Cu": 15.9, "Br": 38.0}}, "ground_state": {"method": "r²SCAN+rVV10", "program": "our DFT code", "energy_above_hull_meV_per_atom": 43, "magnetic_order": "none"}, "run_times": {"this_property": ["Our DFT code, r²SCAN+rVV10 single point with Bader charges (16 atoms, 96 k-points): 46 s on 4 vCPUs (Intel Xeon)."]}}